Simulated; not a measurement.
{"formula": "LiMnO4·3H2O", "space_group": "P6_3mc", "property": "Seebeck coefficient against doping and temperature", "of": {"carriers": "electrons"}, "method": {"name": "Boltzmann equation at a constant relaxation time, on HSE06's bands with spin–orbit coupling, as our own script fitted them to its levels and r²SCAN's", "program": "The DFT code and BoltzTraP2 26.3.1", "known_error": "In our only tests with gaps over 1 eV in r²SCAN, on three oxides and TiCoSb, whose gaps reach 2.2 eV, it fell short of all 14 measured coefficients, typically by a third."}, "notes": ["BoltzTraP2 interpolated the bands from 37 k-points that symmetry leaves distinct, and misses further points near the edges by about 4 meV.", "Each mass is that of one parabolic band with as many electrons and the same conductivity or Seebeck coefficient.", "The values without an axis are for grains of all orientations side by side.", "While one sign of carrier conducts, the coefficient depends on how the relaxation time changes with energy, and not on its length. The second set of values has scattering in proportion to the density of states, which in doped crystals missed measurements by more, nearly always falling short, and sometimes had the wrong sign.", "Doping only moves the Fermi level in the static crystal's bands, which is crude at 10²¹ per cm³. Phonon drag and polarons are left out, and whether the crystal can be so doped or so heated isn't calculated.", "The remaining notes are on the crystal's structure and ground state.", "The gap in r²SCAN+rVV10 is typically 20 to 30% too narrow, by our tests."], "caution": "Some of these results are doubtful; see the notes after them.", "values": {"net_doping_per_cm3": [1e+18, 1e+19, 1e+20, 1e+21], "seebeck_coefficient_microvolt_per_K": {"300 K": [-854, -656, -458, -262], "600 K": [-896, -697, -499, -300], "900 K": [-903, -704, -506, -305]}, "seebeck_coefficient_with_scattering_by_density_of_states_microvolt_per_K": {"300 K": [-815, -616, -419, -234], "600 K": [-909, -711, -513, -316], "900 K": [-922, -724, -525, -326]}, "seebeck_coefficient_by_axis_microvolt_per_K": {"a": {"300 K": [-828, -630, -431, -234], "600 K": [-862, -664, -465, -265], "900 K": [-872, -674, -475, -275]}, "c": {"300 K": [-953, -755, -556, -358], "600 K": [-949, -750, -552, -351], "900 K": [-936, -738, -539, -338]}}, "conductivity_over_relaxation_time_1e18_per_ohm_m_s": {"300 K": [0.0017, 0.017, 0.17, 1.6], "600 K": [0.0012, 0.012, 0.12, 1.2], "900 K": [0.00096, 0.0096, 0.096, 0.94]}, "conductivity_over_relaxation_time_by_axis_1e18_per_ohm_m_s": {"a": {"300 K": [0.002, 0.02, 0.2, 1.9], "600 K": [0.0011, 0.011, 0.11, 1.1], "900 K": [0.00076, 0.0076, 0.076, 0.73]}, "c": {"300 K": [0.0011, 0.011, 0.11, 1.1], "600 K": [0.0014, 0.014, 0.14, 1.4], "900 K": [0.0014, 0.014, 0.14, 1.4]}}, "fermi_level_above_the_conduction_band_bottom_eV": {"300 K": [-0.2, -0.14, -0.08, -0.02], "600 K": [-0.45, -0.33, -0.21, -0.09], "900 K": [-0.71, -0.53, -0.35, -0.17]}, "conductivity_mass_in_electron_masses": {"300 K": [16, 16, 17, 17], "600 K": [23, 23, 23, 24], "900 K": [29, 29, 29, 30]}, "seebeck_mass_in_electron_masses": {"300 K": [16, 16, 16, 16], "600 K": [11, 11, 11, 11], "900 K": [7.9, 7.9, 7.9, 7.6]}, "highest_power_factor_over_relaxation_time_1e10_W_per_m_K2_s": {"300 K": 11, "600 K": 11, "900 K": 8.8}, "doping_at_that_power_factor_per_cm3": {"300 K": 1e+21, "600 K": 1e+21, "900 K": 1e+21}, "seebeck_coefficient_at_that_power_factor_microvolt_per_K": {"300 K": -262, "600 K": -300, "900 K": -305}, "gap_of_these_bands_eV": 3.45}, "structure": {"cell": {"a": 7.6, "c": 5.236}, "sites": [["Li", "2a", 0, 0, 0], ["Mn", "2b", "1/3", "2/3", 0.2407], ["O", "2b", "1/3", "2/3", 0.9378], ["O", "6c", 0.1233, 0.8767, 0.7491], ["O", "6c", 0.4481, 0.5519, 0.3411], ["H", "12d", 0.0663, 0.3357, 0.763]], "relaxed_in": "r²SCAN+rVV10", "starting_structure": "a calculated one from the Materials Project"}, "ground_state": {"method": "r²SCAN+rVV10", "program": "dft", "energy_above_hull_meV_per_atom": 46, "magnetic_order": "none"}, "notes_on_the_results": {"notes": ["The electrons are so heavy that they may hop rather than move in bands, which the calculation assumes.", "The bands are r²SCAN's, corrected by a fit to HSE06's own levels at 50 k-points. Near the edges the fit misses a point that is left out of it by about 30 meV, on average.", "The bands have a gap of 3.45 eV, against a gap of 2.39 eV in r²SCAN with spin–orbit coupling.", "Within 0.3 eV of their bottom, the conduction bands have minima at Γ (one valley, shared by 2 bands) and at A (one valley, shared by 2 bands, 0.05 eV higher). Near the valence band's top the fit misses one of HSE06's own levels by 111 meV. Valleys with a barrier of under 15 meV between them count as one.", "The highest power factor is sought among the dopings of 10¹⁷ to 10²¹ per cm³ that give the coefficient the carriers' own sign, and leave the Fermi level within 0.5 eV of the gap. At 300, 600 and 900 K it is still rising at one of those limits."]}, "run_times": {"this_property": ["r²SCAN single point, 2 runs (30 atoms): 12 s (45 k-points) and 18 s (175 k-points) on 4 vCPUs (AMD EPYC).", "r²SCAN single point with band energies (30 atoms, 45 k-points, bands at 37 k-points): 7 s on 16 vCPUs (AMD EPYC).", "r²SCAN single point with band energies (30 atoms, 45 k-points, bands at 12 k-points): 28 s on 4 vCPUs (AMD EPYC).", "r²SCAN+SOC single point with band energies, 5 runs (30 atoms, 45 k-points): from 8 s (bands at 4 k-points) to 25 s (bands at 20 k-points) on 16 vCPUs, summing to 87 s.", "Gaussian-process model of a hybrid's correction to the bands, 4 runs: 1 to 3 s each on 4 vCPUs (AMD EPYC), summing to 7 s.", "HSE06+SOC single point with band energies, 6 runs (30 atoms, 36 k-points, light settings): from 3.4 min (bands at 6 k-points) to 5.6 min (bands at 9 k-points) on 32 vCPUs (Intel Xeon), summing to 27 min.", "BoltzTraP2, band interpolation and Boltzmann transport (30 atoms, 32 bands, 37 irreducible k-points): 7 s on 4 vCPUs (AMD EPYC).", "BoltzTraP2, band interpolation and search for valleys (30 atoms, 32 bands, 37 irreducible k-points): 3 s on 4 vCPUs (AMD EPYC).", "Together these used 15 vCPU-hours."]}}